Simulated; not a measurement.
{"formula": "MgNb2O6", "space_group": "Pbcn", "property": "relaxed structure and ground state", "method": {"name": "r²SCAN+D3", "program": "dft", "in_general": "The crystal is relaxed with density functional theory in a plane-wave PAW code, using r²SCAN+D3, with spin. That is r²SCAN, a meta-GGA functional, with the D3(BJ) correction for dispersion forces. DFT starts from a learned potential's guess (PET-MAD or PET-OMat) where that lies near the starting structure, and from the starting structure too where the guess goes far. A few collinear magnetic orders are tried wherever a moment survives, and the relaxation keeps the starting symmetry unless such an order lowers it. All this is at 0 K, for perfectly ordered crystals, without zero-point energy, spin–orbit coupling or a Hubbard U. D3 adds an attraction between pairs of atoms, whose strength goes by their elements and their numbers of neighbours. It is used with Becke–Johnson damping and without its three-body term. D4 has one, but its pair terms differ too, since they depend on charges and have other fitted numbers. In the binding between layers, chains or molecules, that difference outweighed the triples in about half of 38 crystals that we compared. For some elements the pairs' strength can change abruptly with the number of neighbours, which put steps of up to 75 meV per atom in the energies of their measured crystals as we scaled the cells. Such steps turned up with Cr, Mn, Fe, Co, Ni, Ge, Mo, Tc, Ru, Pd, In, Sn, W, Re, Tl and Pb, though seldom with some of them."}, "structure": {"cell": {"a": 14.177, "b": 5.691, "c": 5.013}, "sites": [["Mg", "4c", 0, 0.1655, 0.25], ["Nb", "8d", 0.1595, 0.3154, 0.7492], ["O", "8d", 0.0793, 0.1141, 0.5895], ["O", "8d", 0.0953, 0.395, 0.0727], ["O", "8d", 0.2443, 0.3763, 0.4217]], "relaxed_in": "r²SCAN+D3", "starting_structure": "a measured one from the Crystallography Open Database", "before_relaxation": {"space_group": "Pbcn", "cell": {"a": 14.188, "b": 5.7, "c": 5.033}, "sites": [["Mg", "4c", 0, 0.1688, 0.25], ["Nb", "8d", 0.1599, 0.3181, 0.7462], ["O", "8d", 0.0796, 0.1163, 0.5923], ["O", "8d", 0.0955, 0.3944, 0.0679], ["O", "8d", 0.244, 0.3778, 0.4167]]}}, "values": {"volume_Å3_per_atom": 11.23, "density_g_per_cm3": 5.03, "formation_energy_eV_per_atom": -3.008, "band_gap_eV": 4.12, "least_direct_gap_eV": 4.12, "magnetic_order": "none"}, "measured": ["Measured at an unlisted temperature: a = 14.188 Å, b = 5.700 Å and c = 5.033 Å (Pagola et al., Journal of Solid State Chemistry, 1997; COD 9012222). The relaxed volume is 0.6% smaller. In the measured cell, the relaxed fractional coordinates put every atom within 0.03 Å of its measured place."], "notes_on_the_results": {"notes": ["Relaxed MgNb₂O₆: space group Pbcn, 36 atoms in the primitive cell, 11.23 Å³ per atom, 5.03 g/cm³", "Neighbours: Mg has 6 O (2 at 2.06, 2 at 2.08 and 2 at 2.11 Å) [MgO₆ octahedron, angles 82 to 102°]. Nb has 6 O at 1.80 to 2.30 Å [NbO₆ octahedron, uneven bonds, angles 75 to 106°]. O1 has 1 Nb at 1.80 Å and 2 Mg at 2.06 and 2.11 Å. O2 has 2 Nb at 1.91 and 2.08 Å and 1 Mg at 2.08 Å. O3 has 3 Nb (1 at 1.95, 1 at 2.06 and 1 at 2.30 Å). The shortest Mg–Mg distance is 3.14 Å, Nb–Nb 3.27 Å and Mg–Nb 3.48 Å.", "Formation energy: −3.008 eV per atom, from hcp Mg (space group P6_3/mmc), bcc Nb (space group Im-3m) and O₂ molecules.", "Magnetism: no moments survive from a start with parallel spins.", "Band gap (r²SCAN+D3): 4.12 eV, direct, at Γ."]}, "run_times": {"this_calculation": ["The learned potential PET-MAD, first guess at the structure, which DFT may not use (36 atoms): 94 s on 4 vCPUs (AMD EPYC).", "r²SCAN+D3 single point (36 atoms, 24 k-points, spin-polarised): 26 s on 4 vCPUs (AMD EPYC).", "r²SCAN+D3 single point (36 atoms, 100 k-points): 20 s on 16 vCPUs (AMD EPYC).", "r²SCAN+D3 relaxation (36 atoms, 24 k-points, 7 steps): 8 s on 16 vCPUs (AMD EPYC).", "r²SCAN+D3 single point with band energies (36 atoms, 24 k-points, bands at 47 k-points): 14 s on 16 vCPUs (Intel Xeon).", "r²SCAN+D3 single point with band energies (36 atoms, 24 k-points, bands at 4 k-points): 21 s on 4 vCPUs (AMD EPYC).", "s-dftd3, D3 dispersion energies at several volumes (36 atoms): 1 s on 4 vCPUs (AMD EPYC).", "Together these used 21 vCPU-minutes."]}}